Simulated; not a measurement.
{"formula": "TaSe4", "space_group": "P4/mcc", "property": "phonon spectrum", "method": {"name": "harmonic phonons by finite displacements in r²SCAN", "program": "Our DFT code for the forces and phonopy 4.13 for the interpolation, with our own scripts for the force constants and sums", "known_error": "In our tests of r²SCAN, 11 of 136 crystals with a measured structure had an imaginary mode, and in 7 crystals whose lowest mode was at 20i to 73i cm⁻¹, VASP's lay within 9 cm⁻¹ of it."}, "notes": ["The force constants are from frozen waves at 6 distinct wavevectors, on a superlattice that is at least 11 Å across.", "The electrons are smeared by 0.15 eV, which weakens any anomaly that comes from the Fermi surface.", "The zone's boundary is listed only where a wave doubles the cell.", "In a metal an imaginary mode can depend on the functional: in our test on a compound without moments, one of about 70i cm⁻¹ in r²SCAN was a real 75 in PBEsol.", "The k-points can move a metal's low modes far: in our tests a denser mesh raised one by half in one metal, and made a large imaginary one real in another.", "The dispersion's lines are in the reciprocal axes of the conventional cell, and run from Γ up to the wave that doubles the primitive cell. A point with * is interpolated, which is least sure for the lowest branches, and can make a real mode imaginary.", "A negative frequency is an imaginary one.", "The values leave out spin–orbit coupling."], "caution": "Some of these results are doubtful; see the notes after them.", "values": {"has_imaginary_modes": true, "most_imaginary_frequency_cm-1": -49, "most_imaginary_at": "A", "highest_frequency_cm-1": 226, "optical_frequencies_at_gamma_cm-1": [92, 96, 96, 111, 111, 111, 111, 133, 136, 138, 145, 147, 165, 165, 174, 176, 180, 180, 185, 198, 202, 206, 206, 214, 217, 223, 223], "frequencies_at_zone_boundary_cm-1": {"A": [-49, -49, 83, 83, 83, 83, 83, 83, 85, 85, 145, 145, 150, 150, 150, 150, 171, 171, 179, 179, 188, 188, 188, 188, 204, 204, 208, 208, 208, 208], "R": [-38, -38, 75, 75, 78, 78, 87, 87, 113, 113, 141, 141, 144, 144, 150, 150, 168, 168, 170, 170, 195, 195, 195, 195, 207, 207, 208, 208, 218, 218], "Z": [-9, -9, 55, 55, 55, 55, 121, 121, 121, 121, 126, 126, 138, 138, 149, 149, 169, 169, 172, 172, 172, 172, 201, 201, 215, 215, 215, 215, 215, 215], "X": [35, 45, 68, 82, 97, 103, 104, 104, 108, 109, 141, 142, 145, 149, 150, 155, 160, 160, 186, 187, 190, 198, 200, 202, 202, 203, 204, 211, 225, 226], "M": [47, 53, 76, 76, 94, 95, 100, 104, 104, 104, 130, 130, 147, 151, 151, 154, 163, 183, 188, 188, 189, 189, 192, 194, 200, 202, 202, 212, 218, 218]}, "dispersion_cm-1": {"(ζ, 0, 0)": {"ζ = 0": [0, 0, 0, 92, 96, 96, 111, 111, 111, 111, 133, 136, 138, 145, 147, 165, 165, 174, 176, 180, 180, 185, 198, 202, 206, 206, 214, 217, 223, 223], "ζ = 1/4*": [24, 29, 48, 89, 97, 100, 106, 107, 107, 110, 137, 138, 141, 149, 154, 156, 162, 167, 181, 182, 184, 193, 198, 203, 203, 205, 212, 216, 221, 224], "ζ = 1/2": [35, 45, 68, 82, 97, 103, 104, 104, 108, 109, 141, 142, 145, 149, 150, 155, 160, 160, 186, 187, 190, 198, 200, 202, 202, 203, 204, 211, 225, 226]}, "(ζ, ζ, 0)": {"ζ = 0": [0, 0, 0, 92, 96, 96, 111, 111, 111, 111, 133, 136, 138, 145, 147, 165, 165, 174, 176, 180, 180, 185, 198, 202, 206, 206, 214, 217, 223, 223], "ζ = 1/4*": [35, 46, 56, 77, 99, 100, 101, 107, 107, 113, 136, 137, 141, 142, 155, 160, 165, 167, 183, 185, 186, 193, 200, 201, 202, 205, 209, 212, 220, 223], "ζ = 1/2": [47, 53, 76, 76, 94, 95, 100, 104, 104, 104, 130, 130, 147, 151, 151, 154, 163, 183, 188, 188, 189, 189, 192, 194, 200, 202, 202, 212, 218, 218]}, "(0, 0, ζ)": {"ζ = 0": [0, 0, 0, 92, 96, 96, 111, 111, 111, 111, 133, 136, 138, 145, 147, 165, 165, 174, 176, 180, 180, 185, 198, 202, 206, 206, 214, 217, 223, 223], "ζ = 1/4*": [18, 27, 27, 71, 80, 80, 115, 115, 119, 119, 129, 134, 136, 142, 151, 153, 166, 166, 169, 178, 178, 180, 199, 203, 209, 209, 214, 216, 221, 221], "ζ = 11/24*": [-16, 18, 50, 50, 59, 59, 120, 120, 121, 121, 126, 127, 138, 139, 147, 151, 166, 171, 171, 171, 174, 174, 200, 201, 214, 214, 215, 215, 216, 216], "ζ = 1/2": [-9, -9, 55, 55, 55, 55, 121, 121, 121, 121, 126, 126, 138, 138, 149, 149, 169, 169, 172, 172, 172, 172, 201, 201, 215, 215, 215, 215, 215, 215]}}, "density_of_states": {"bin_width_cm-1": 20, "percent_of_modes": [1, 2, 3, 6, 9, 10, 6, 14, 12, 14, 19, 3], "percent_imaginary": 2.1}, "mean_frequency_cm-1": null, "zero_point_energy_meV_per_atom": null, "vibrational_entropy_J_per_K_mol_atoms": null, "isochoric_heat_capacity_J_per_K_mol_atoms": null}, "structure": {"cell": {"a": 5.968, "c": 6.433}, "sites": [["Ta", "2a", 0, 0, 0.25], ["Se", "8m", 0.1338, 0.3333, 0]], "relaxed_in": "r²SCAN", "starting_structure": "a calculated one, made by putting other elements into a structure from the Materials Project or the Crystallography Open Database and relaxing it with the learned potential PET-OMat"}, "ground_state": {"method": "r²SCAN", "program": "our DFT code", "energy_above_hull_meV_per_atom": 46, "magnetic_order": "none"}, "notes_on_the_results": {"notes": ["The imaginary modes weren't calculated again with more k-points, although too few can make one where the bands are steep.", "There are imaginary modes at 3 of the 6 wavevectors that were calculated. The lowest calculated mode is 49i cm⁻¹ at A. It has 77% of its kinetic energy on Ta and 23% on Se, and moves the atoms mostly along c. Ta moves furthest. So the crystal, as calculated, would distort at 0 K, unless zero-point motion prevents it. Heat can make such a structure stable, which harmonic phonons can't show.", "The sums over the modes don't count as values, since they need every mode to be real. With every imaginary mode, which is 2.1% of all, taken as a real one of the same size, the sums over the zone give a mean frequency of 146 cm⁻¹, a zero-point energy of 27.2 meV per atom, and at 298 K an entropy of 36.9 and a heat capacity of 23.8 J/(K·mol of atoms)."]}, "run_times": {"this_property": ["Our DFT code, r²SCAN single point (10 atoms, 432 k-points): 20 s on 4 vCPUs (AMD EPYC).", "Our DFT code, r²SCAN single point, 22 runs: from 24 s (10 atoms, 432 k-points) to 2.5 min (20 atoms, 6×6×6 k-mesh) on 16 vCPUs, summing to 21 min.", "phonopy, phonon spectrum and thermal properties from given force constants (10 atoms): 1 s on 4 vCPUs (AMD EPYC).", "phonopy, phonon density of states from given force constants (10 atoms): 2 s on 4 vCPUs (AMD EPYC).", "phonopy, phonon dispersion from given force constants (10 atoms): 2 s on 4 vCPUs (AMD EPYC).", "Together these used 5.7 vCPU-hours."]}}